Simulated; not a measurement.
{"formula": "Ca4Nb2O9", "space_group": "P-1", "property": "band gap", "method": {"name": "HSE06, without phonons or spin–orbit coupling, but for the values that name the coupling", "program": "dft"}, "notes": ["Whether the gap is direct is left open, since the calculated cell is nearly 3 copies of a smaller one, whose bands it folds together."], "caution": "The crystal's structure or ground state is in some doubt; see the notes after the results.", "values": {"band_gap_eV": 4.07, "gap_type": null, "least_direct_gap_eV": null, "band_gap_with_spin_orbit_eV": 4.07}, "structure": {"cell": {"a": 8.023, "b": 9.749, "c": 11.291, "alpha": 72.29, "beta": 88.52, "gamma": 66.96}, "sites": [["Ca", "1a", 0, 0, 0], ["Ca", "1b", 0, 0, 0.5], ["Ca", "2i", 0.0352, 0.3639, 0.4121], ["Ca", "2i", 0.1164, 0.3128, 0.9361], ["Ca", "2i", 0.2289, 0.0122, 0.7296], ["Ca", "2i", 0.3032, 0.9885, 0.2569], ["Ca", "2i", 0.3368, 0.3303, 0.6652], ["Ca", "2i", 0.3727, 0.6884, 0.068], ["Ca", "2i", 0.4552, 0.6294, 0.6017], ["Nb", "1d", 0.5, 0, 0], ["Nb", "1f", 0.5, 0, 0.5], ["Nb", "2i", 0.1499, 0.6742, 0.8269], ["Nb", "2i", 0.1635, 0.6838, 0.3259], ["Nb", "2i", 0.3391, 0.3406, 0.1652], ["O", "2i", 0.0525, 0.353, 0.6178], ["O", "2i", 0.0665, 0.7646, 0.1516], ["O", "2i", 0.0921, 0.8844, 0.3443], ["O", "2i", 0.1105, 0.2641, 0.1734], ["O", "2i", 0.1612, 0.8333, 0.8911], ["O", "2i", 0.1662, 0.7804, 0.6608], ["O", "2i", 0.1907, 0.4876, 0.7849], ["O", "2i", 0.1903, 0.522, 0.0213], ["O", "2i", 0.2326, 0.0874, 0.5011], ["O", "2i", 0.245, 0.4362, 0.2893], ["O", "2i", 0.2752, 0.9851, 0.0582], ["O", "2i", 0.2822, 0.5498, 0.4986], ["O", "2i", 0.3804, 0.1133, 0.8287], ["O", "2i", 0.4075, 0.6488, 0.2766], ["O", "2i", 0.4201, 0.209, 0.0431], ["O", "2i", 0.4602, 0.6008, 0.8535], ["O", "2i", 0.4705, 0.1322, 0.3094], ["O", "2i", 0.4883, 0.8306, 0.4456]], "relaxed_in": "r²SCAN", "starting_structure": "a calculated one from the Materials Project"}, "ground_state": {"method": "r²SCAN", "program": "dft", "energy_above_hull_meV_per_atom": 22, "band_gap_eV": 3.02, "magnetic_order": "none"}, "notes_on_the_results": {"notes": ["Spin–orbit coupling doesn't change the gap in r²SCAN on this structure, and so is taken not to change HSE06's.", "The remaining notes are on the crystal's structure and ground state.", "The crystal lies 22 meV per atom above another structure of this formula, one from the Materials Project in space group P2_1/c."], "on_the_method": {"known_error": "In our tests on 35 oxides of early transition metals to which it gave over 4 eV, HSE06's gap was always wider than the measured one, mostly an edge of absorption, by 1.0 eV on average."}}, "run_times": {"this_property": ["HSE06 single point with band energies (60 atoms, 8 k-points, bands at 4 k-points): 47 s on 32 vCPUs (Intel Xeon).", "r²SCAN+SOC single point with band energies (60 atoms, 18 k-points, with a search for the band edges over many further k-points): 2.0 min on 16 vCPUs (Intel Xeon).", "Together these used 57 vCPU-minutes.", "Of these, the runs added for a study of the band edges with spin–orbit coupling (methods run: r²SCAN+SOC) used 32 vCPU-minutes.", "A calculation may also rest on runs that weren't added for it."]}}